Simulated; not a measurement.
{"formula": "Ba3Sn4Bi4", "space_group": "Immm", "property": "electric field gradients and quadrupole couplings", "method": {"name": "r²SCAN+rVV10", "program": "dft", "known_error": "In our tests on 74 crystals, 83 quadrupole couplings of various elements lay typically 10% from the measured ones, and within 25% four times in five, though small ones can be far off."}, "notes": ["The gradients are for atoms at rest. Vzz is the tensor's principal value of largest size. A coupling is the size of eQVzz/h, for the isotope's tabulated quadrupole moment Q (Stone, IAEA, INDC(NDS)-0833, 2021, and for Bi arXiv:2503.19488). A site's number counts its element's sites in the structure's order. The gradients are calculated with harder PAW data than usual, which can change the gradients at elements other than Bi by about a tenth.", "Spin–orbit coupling is left out, which can move the gradients at and beside Sn and Bi. In our tests it moved some heavy elements' by next to nothing, and Bi's in Bi₂Se₃ by over half."], "caution": "Some of these results are doubtful; see the notes after them.", "structure": {"cell": {"a": 5.15, "b": 8.695, "c": 17.829}, "sites": [["Ba", "2a", 0, 0, 0], ["Ba", "4j", 0.5, 0, 0.364], ["Sn", "8l", 0, 0.3285, 0.3459], ["Bi", "4h", 0, 0.196, 0.5], ["Bi", "4i", 0, 0, 0.2063]], "relaxed_in": "r²SCAN+rVV10", "starting_structure": "a calculated one from the Alexandria database"}, "values": {"sites": {"Ba1": {"Vzz_1e21_V_per_m2": 1.03, "asymmetry": 0.42, "isotope": "137Ba", "quadrupole_coupling_size_MHz": 5.89, "highest_NQR_line_MHz": 3.03}, "Ba2": {"Vzz_1e21_V_per_m2": 1.39, "asymmetry": 0.61, "isotope": "137Ba", "quadrupole_coupling_size_MHz": 7.92, "highest_NQR_line_MHz": 4.2}, "Sn": {"Vzz_1e21_V_per_m2": -6.47, "asymmetry": 0.37}, "Bi1": {"Vzz_1e21_V_per_m2": -60.3, "asymmetry": 0.79, "Vzz_axis": "along a", "isotope": "209Bi", "quadrupole_coupling_size_MHz": 615, "highest_NQR_line_MHz": 97.1}, "Bi2": {"Vzz_1e21_V_per_m2": -60.7, "asymmetry": 0.34, "Vzz_axis": "along c", "isotope": "209Bi", "quadrupole_coupling_size_MHz": 620, "highest_NQR_line_MHz": 102}}}, "ground_state": {"method": "r²SCAN+rVV10", "program": "dft", "energy_above_hull_meV_per_atom": 81, "magnetic_order": "none"}, "notes_on_the_results": {"notes": ["By Löwdin's projections, Bi1's p orbital along the axis of Vzz holds 1.39 electrons, and the two across it 1.04 each on average; Bi2's p orbital along the axis of Vzz holds 1.26 electrons, and the two across it 0.98 each on average. These counts move charge from anions to cations, so they compare only between sites with like neighbours, and to about 0.03 electron. In our tests such counts followed large changes of a gradient, but not always those of about 10%.", "At Ba1, Ba2 and Sn, a coarser mesh of k-points may change the gradient by up to a quarter, or by 0.04 × 10²¹ V/m² where it is small."]}, "run_times": {"this_property": ["r²SCAN+rVV10 single point with electric field gradients, 2 runs (11 atoms, 800 eV cutoff): 51 s (240 k-points) and 67 s (480 k-points) on 16 vCPUs (AMD EPYC).", "r²SCAN+rVV10 single point (11 atoms, 240 k-points): 18 s on 16 vCPUs (AMD EPYC).", "Together these used 36 vCPU-minutes."]}}